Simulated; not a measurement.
{"formula": "AgInW2O8", "space_group": "P2/c", "property": "point defect", "of": {"defect": "N on O's site", "site": ["O", "4g", 0.3847, 0.1234, 0.8963]}, "method": {"name": "r²SCAN supercell at one k-point, searched from several starting structures in PBEsol, corrected for its size, and set against HSE06's band edges", "program": "VASP 6.6.1, with our DFT code for the band edges and the permittivity, and pydefect 0.10.1 for the correction", "known_error": "Twenty-four acceptors' levels were 0.26 eV from measured ones on average, and mostly too deep, and localised holes were up to 0.8 eV too deep; formation energies were 0.5 eV off for Schottky and Frenkel pairs, nearly all in halides, and a like calculation of neutral oxygen vacancies was 0.8 eV off."}, "notes": ["N₂ and O₂ are taken as no richer than at 1000 K and 1 bar, and all else is at 0 K.", "The remaining notes are on the crystal's structure and ground state.", "r²SCAN puts Cu's and Ag's filled d levels too high, so such a compound's gap is typically 0.8 to 1.5 eV too narrow, and can close."], "caution": "Some of these results are doubtful; see the notes after them.", "values": {"host_band_gap_eV": 3.52, "stable_charges": [1, 0, -1], "transition_levels": [{"charges": "+1/0", "above_valence_band_eV": null, "below_conduction_band_eV": null}, {"charges": "0/-1", "above_valence_band_eV": 0.83, "below_conduction_band_eV": 2.69, "kind": "hole localised at the defect"}], "formation_energy_with_fermi_level_at_valence_band_top_eV": {"+1": 4.04, "0": 4.46, "-1": 5.29}, "formation_energy_with_fermi_level_in_mid_gap_eV": 3.53, "growth_for_these_energies": {"favours_the_defect": "most", "chemical_potentials_from_elements_at_0_K_eV": {"N": -1.03, "O": -1.25}, "in_equilibrium_with": ["elemental Ag", "N₂ gas at 1000 K and 1 bar", "solid WO₃ from the Materials Project", "solid In₂WO₆ (structure by analogy)"]}, "unpaired_electrons": {"+1": 0, "0": 1, "-1": 0}, "capture_of_a_carrier": {"charge_before": 0, "captures": "electron", "zero_phonon_line_eV": 2.69, "relaxation_energy_eV": 0.51, "mean_phonon_energy_meV": 69, "huang_rhys_factor": 7.3, "classical_barrier_to_nonradiative_capture_eV": 2.34, "emission_peak_if_radiative_eV": 2.18, "emission_width_at_300_K_eV": 0.47}}, "structure": {"cell": {"a": 10.271, "b": 5.84, "c": 5.039, "beta": 90.84}, "sites": [["Ag", "2e", 0, 0.186, 0.25], ["In", "2f", 0.5, 0.1858, 0.25], ["W", "4g", 0.2597, 0.3223, 0.7549], ["O", "4g", 0.1476, 0.1319, 0.6197], ["O", "4g", 0.1714, 0.4051, 0.0622], ["O", "4g", 0.369, 0.3961, 0.4514], ["O", "4g", 0.3847, 0.1234, 0.8963]], "relaxed_in": "r²SCAN", "starting_structure": "a calculated one from the Materials Project"}, "ground_state": {"method": "r²SCAN", "program": "our DFT code", "energy_above_hull_meV_per_atom": 0, "magnetic_order": "none"}, "notes_on_the_results": {"notes": ["Charges from +1 to −1 were calculated, in a supercell of 96 atoms whose images lie 11.6 Å apart. There, at one mean-value k-point, away from Γ, VASP relaxed twelve defect structures with PBEsol, and then, with r²SCAN, the best at each charge that the defect held. A relaxation stops, often at its first step in the second functional, once it is predicted to gain under 4 meV more in the first or 8 meV in the second, and that gain is counted. One that runs out of steps may have up to 50 meV left. The size correction (after Kumagai and Oba) uses a static permittivity of 11.0 to 17.4 by axis. Of three sites it is on the one that is lowest at a charge of −1, by 0.10 and 0.28 eV in PBEsol. Its other charges were started only there, and on another site its levels may differ. Of the four sites that O has, only three were calculated.", "Aligned by the mean electrostatic potential, HSE06's valence-band top lies 0.81 eV below r²SCAN's, and its conduction-band bottom 0.39 eV above r²SCAN's, whose gap is 2.32 eV with the supercell's settings. These values leave out spin–orbit coupling, which narrows the ground state's gap by 0.08 eV. Unless it is said below, a deep level stays put while those edges move, so its depth changes by that edge's shift.", "The level (+1/0) isn't settled, since if the localised hole comes out too deep, it comes out too near the valence band. The crossing (+1/−1) doesn't depend on that, and lies 0.63 eV above the valence-band top. At the level (0/−1) the hole is localised on a single Ag (one with 6 O neighbours). Its energy is taken from the orbital that it empties, in the distorted cell with that orbital filled, since r²SCAN would spread it out, and moves with the valence-band top from r²SCAN to HSE06.", "At a charge of −1, it has 1 W at 1.81 Å and 2 In at 2.13 to 2.21 Å, where O had 1 W at 1.87 Å and 2 In at 2.16 to 2.29 Å. At a charge of +1, it has 1 O at 1.48 Å, 1 W at 1.97 Å and 1 In at 2.27 Å, where O had 1 W at 1.87 Å and 1 In at 2.16 Å, and lies 0.3 Å off the site, and one O atom has moved 1.1 Å towards the defect's site. At a charge of 0 the defect has the localised hole. 64% of its orbital is on one Ag, with 8% on one O nearby. The Ag's 6 bonds to O, of 2.36 to 2.51 Å, shorten by between 0.00 and 0.19 Å.", "At a charge of 0 the defect can capture an electron from the conduction-band bottom, which frees 2.69 eV. The atoms then move, by 2.0 amu^½ Å in mass-weighted distance, and give 0.51 eV to phonons, so the emission peaks at 2.18 eV. Of that relaxation, 0.19 eV is the correction for the cell's size, mostly for the ions' polarisation beyond it. The motion and its forces are only those within the cell. By the forces that set off that motion, the phonons' mean energy is 69 meV, and so the Huang–Rhys factor is 7.3. That makes the band 0.44 eV wide at half its height in the cold, and 0.47 eV at 300 K. The two states' parabolas cross 2.3 eV up, which is the classical barrier to capture without light. Any error in HSE06's gap passes into these energies. Stiff modes rule the phonons' mean energy, so the Huang–Rhys factor is a lower bound. The electron is taken from its band's edge, though by this method it first traps itself in this crystal, by 0.41 eV, which would lower the zero-phonon line by as much. In our tests in GaN, this method's emission peaks were 0.15 to 0.9 eV too low.", "By this method a hole also traps itself in the perfect crystal, by 0.45 eV, so no more than the rest of its depth binds it to the defect.", "These numbers aren't settled, and are only for information. Counted from the valence-band top, the runs put the level (+1/0) at 0.42 eV.", "The charge 0 is stable by only 0.20 eV, which is within this method's error, so it may not be stable at all. Only the nearest neighbours are listed, so longer bonds may be left out. In such a compound of W, HSE06's gap may be too wide as well as too narrow, and the levels' depths err with it. The edges' error also passes into the formation energies of charged states, and of those with a shallow or localised carrier.", "Another form of this crystal is 3 meV per atom lower, so this one may be unstable to a distortion that this supercell can't hold."]}, "run_times": {"this_property": ["Our DFT code, r²SCAN single point (24 atoms, 36 k-points): 15 s on 4 vCPUs (AMD EPYC).", "Our DFT code, HSE06 single point with band energies (24 atoms, 36 k-points, bands at 6 k-points): 3.8 min on 16 vCPUs (AMD EPYC).", "Our DFT code, r²SCAN single point with band energies (24 atoms, 64 k-points, bands at 4 k-points): 21 s on 4 vCPUs (AMD EPYC).", "Our DFT code, r²SCAN DFPT Γ-point phonons, permittivity and Born charges with their ground state (24 atoms, 48 k-points, further k-points of its own for the field's response): 87 s on 16 vCPUs (AMD EPYC).", "pydefect, finite-size charge corrections, 20 runs: 2 to 3 s each on 4 vCPUs, summing to 49 s.", "Its runs, timed or not, include those on the perfect crystal, and any on an element, but not those behind its hull of competing phases."]}}